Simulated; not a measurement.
{"formula": "Zn2Sc2O5", "space_group": "R3m", "property": "dielectric response", "method": {"name": "r²SCAN perturbation theory, at 0 K", "program": "dft", "known_error": "In our tests against measurements, in r²SCAN, electronic permittivities under 5, in transition metals' compounds, were typically 10% off (4 crystals), and static ones under 20 were 4% off (85, mostly measured at room temperature)."}, "notes": ["The indices and the reflectance, at normal incidence, hold well below the gap and above the vibrations, and the polarisability is by Clausius and Mossotti's relation. A single permittivity is a mean over directions, and the single index and the reflectance follow from the mean electronic permittivity. The principal indices are listed lowest first, and the birefringence is their spread.", "Tensors have x along a and y in the plane of a and b, and a Born tensor is that of the atom at its site's listed position, with a row for each direction of the field. An element's sites are numbered in the structure's order.", "The listed frequencies are harmonic, at Γ and transverse, with each degenerate set given once. Stability away from Γ wasn't calculated.", "The static permittivity is for a cell that keeps its shape, so it leaves out any part from a piezoelectric strain.", "The remaining notes are on the crystal's structure and ground state.", "The gap in r²SCAN is typically 20 to 30% too narrow, by our tests."], "caution": "Some of these results are doubtful; see the notes after them.", "values": {"static_permittivity": 15.8, "electronic_permittivity": 4.1, "ionic_permittivity": 11.7, "refractive_index": 2.02, "principal_refractive_indices": [1.993, 2.04, 2.04], "birefringence": 0.047, "reflectance_below_the_gap": 0.115, "electronic_polarisability_Å3_per_formula_unit": 13.3, "static_permittivity_tensor": [[15.8, 0, 0], [0, 15.8, 0], [0, 0, 15.8]], "electronic_permittivity_tensor": [[4.16, 0, 0], [0, 4.16, 0], [0, 0, 3.97]], "born_charges_e": [{"site": "Zn1", "mean": 2.16, "tensor": [[2.08, 0, 0], [0, 2.08, 0], [0, 0, 2.33]]}, {"site": "Zn2", "mean": 2.16, "tensor": [[2.08, 0, 0], [0, 2.08, 0], [0, 0, 2.32]]}, {"site": "Sc1", "mean": 3.64, "tensor": [[3.5, 0, 0], [0, 3.5, 0], [0, 0, 3.92]]}, {"site": "Sc2", "mean": 3.8, "tensor": [[4.31, 0, 0], [0, 4.31, 0], [0, 0, 2.78]]}, {"site": "O1", "mean": -2.46, "tensor": [[-2.88, 0, 0], [0, -2.88, 0], [0, 0, -1.63]]}, {"site": "O2", "mean": -2.43, "tensor": [[-2.45, 0, 0], [0, -2.45, 0], [0, 0, -2.37]]}, {"site": "O3", "mean": -2.23, "tensor": [[-2.11, 0, 0], [0, -2.11, 0], [0, 0, -2.48]]}, {"site": "O4", "mean": -2.23, "tensor": [[-2.1, 0, 0], [0, -2.1, 0], [0, 0, -2.49]]}, {"site": "O5", "mean": -2.41, "tensor": [[-2.42, 0, 0], [0, -2.42, 0], [0, 0, -2.38]]}], "infrared_active_frequencies_cm-1": [77, 82, 123, 171, 194, 260, 286, 330, 349, 359, 377, 407, 540, 633, 642, 690], "permittivity_that_each_adds": [0.0, 0.0, 0.0, 1.45, 0.0, 6.14, 0.57, 1.11, 0.32, 0.84, 0.03, 0.78, 0.0, 0.02, 0.0, 0.46], "other_optical_frequencies_cm-1": [], "highest_polar_longitudinal_frequency_cm-1": 779}, "structure": {"cell": {"a": 3.341, "c": 34.065}, "sites": [["Zn", "3a", 0, 0, 0], ["Zn", "3a", 0, 0, 0.1607], ["Sc", "3a", 0, 0, 0.4138], ["Sc", "3a", 0, 0, 0.5801], ["O", "3a", 0, 0, 0.0808], ["O", "3a", 0, 0, 0.2181], ["O", "3a", 0, 0, 0.3516], ["O", "3a", 0, 0, 0.4765], ["O", "3a", 0, 0, 0.9427]], "relaxed_in": "r²SCAN", "starting_structure": "a calculated one from the Alexandria database"}, "ground_state": {"method": "r²SCAN", "program": "dft", "energy_above_hull_meV_per_atom": 106, "magnetic_order": "none"}, "notes_on_the_results": {"notes": ["The k-mesh may be coarse for the vibrations. It wasn't refined further, since a small error in their forces would change the static permittivity by under 4%.", "Of the 11.7 that the ions add to the mean permittivity, 6.14 comes from the vibration at 260 cm⁻¹ (kinetic energy 66% O and 33% Sc), 1.45 from that at 171 cm⁻¹ (53% O, 34% Sc and 12% Zn) and 1.11 from that at 330 cm⁻¹ (66% Sc, 22% O and 12% Zn). The polar vibrations' mean frequency, weighted by what each adds and taken over inverse squares, is 260 cm⁻¹.", "The lowest optical vibration's kinetic energy is 59% Sc, 27% O and 14% Zn, and the highest one's 76% O and 24% Sc."]}, "run_times": {"this_property": ["r²SCAN DFPT Γ-point phonons, permittivity and Born charges with their ground state (9 atoms, 100 k-points, further k-points of its own for the field's response): 31 s on 4 vCPUs (Intel Xeon 6975P-C)."]}}